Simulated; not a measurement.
{"formula": "K2S2", "space_group": "P-62m", "property": "band gap", "method": {"name": "HSE06, without phonons or spin–orbit coupling, but for the values that name the coupling", "program": "dft", "known_error": "In our tests on 150 semiconductors to which it gave 1 to 4 eV, HSE06 missed the measured gap by 0.3 eV on average, and was up to about 1 eV too narrow in ionic ones."}, "caution": "The crystal's structure or ground state is in some doubt; see the notes after the results.", "structure": {"cell": {"a": 8.45, "c": 5.779}, "sites": [["K", "3f", 0.3074, 0, 0], ["K", "3g", 0.6422, 0, 0.5], ["S", "2e", 0, 0, 0.3164], ["S", "4h", "1/3", "2/3", 0.185]], "relaxed_in": "r²SCAN+rVV10", "starting_structure": "a calculated one from the Materials Project"}, "values": {"band_gap_eV": 2.57, "gap_type": "indirect", "valence_top_at": "Γ", "conduction_bottom_at": "A", "least_direct_gap_eV": 2.95, "least_direct_gap_at": "A", "band_gap_with_spin_orbit_eV": 2.55}, "ground_state": {"method": "r²SCAN+rVV10", "program": "dft", "energy_above_hull_meV_per_atom": 0, "band_gap_eV": 1.74, "magnetic_order": "none"}, "notes_on_the_results": {"notes": ["The gap with spin–orbit coupling is HSE06's, less the 0.02 eV that the coupling takes from the gap in r²SCAN on this structure.", "The remaining notes are on the crystal's structure and ground state.", "Only estimates put some other structures of this formula higher, so one may still be lower. They rest partly on a stored DFT result in the DFT code's r²SCAN, shifted by a fit to the scale of the DFT code's r²SCAN+rVV10, and partly on structures that a learned potential relaxed, and DFT didn't."]}, "run_times": {"this_property": ["HSE06 single point with band energies (12 atoms, 36 k-points, bands at 2 k-points): 19 s on 16 vCPUs (AMD EPYC).", "r²SCAN single point, 2 runs (12 atoms): 9 s (36 k-points) and 11 s (175 k-points) on 4 vCPUs (AMD EPYC).", "r²SCAN single point with band energies, 3 runs (12 atoms, 36 k-points): from 8 s (bands at 6 k-points) to 21 s (bands at 45 k-points) on 4 vCPUs (AMD EPYC), summing to 39 s.", "r²SCAN+SOC single point with band energies (12 atoms, 36 k-points, with a search for the band edges over many further k-points): 28 s on 16 vCPUs (AMD EPYC).", "Together these used 16 vCPU-minutes.", "Of these, the runs added for a study of the band edges with spin–orbit coupling (methods run: r²SCAN, r²SCAN+SOC) used 11 vCPU-minutes.", "A calculation may also rest on runs that weren't added for it."]}}